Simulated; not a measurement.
{"formula": "Hf2Co2Al", "space_group": "Cmmm", "property": "magnetic ground state among collinear orders", "method": {"name": "r²SCAN", "program": "dft", "known_error": "On metals of V to Ni other than oxides and halides in our tests, it told rightly whether a magnet has a net moment or is an antiferromagnet in 82 of 96, made strong magnets' net moments 14% too large on average, and gave moments to 13 of 22 that have no magnetic order. Its competing phases and elements may have used any of our builds. Put on one zero, their energies agreed within 0.13 meV per atom in nine of ten, but about one magnetic run in fifty ended in another state."}, "notes": ["The moments are spins alone, and a site's is that within a sphere whose radius is about 0.4 of its atom's shortest bond.", "The values with spin–orbit coupling rest on a further run, with no atom moved and the spins started along c. All the others leave it out.", "r²SCAN puts the magnetic metals Cr, Fe and Co too low in energy beside many of their compounds, so one that has been made can seem unstable, most of all where that element is among its competing phases.", "Plain r²SCAN's moments in the antiferromagnetic metals that we tested were about right where the measured ones are large, but 1 to 2 μB too high where those are about 2 μB or less. Plain r²SCAN also gives moments, small or large, to many metals that have no magnetic order."], "caution": "Some of these results are doubtful; see the notes after them.", "values": {"magnetic_order": "antiferromagnetic", "kind_of_order_is_decided_in_this_method": true, "net_moment_μB_per_formula_unit": 0.0, "site_moments_μB": {"Hf": [0.08, -0.08], "Co": [0.82, -0.82]}, "with_spin_orbit": {"sizes_of_spin_moments_μB": {"Co": 0.82}}, "without_it_on_the_same_k_points": {"sizes_of_spin_moments_μB": {"Co": 0.83}}, "list_of_orders": [{"order": "the ground state's order (spins opposed in all of the Co–Co pairs at 2.63 Å and none at 4.76 Å)", "energy_meV_per_magnetic_atom": -26}, {"order": "spins opposed in half of the Co–Co pairs at 2.63 Å and none at 4.76 Å", "energy_meV_per_magnetic_atom": -10.0}, {"order": "spins opposed in all of the Co–Co pairs at 2.63 Å and all at 4.76 Å", "energy_meV_per_magnetic_atom": -0.4}, {"order": "spins opposed in half of the Co–Co pairs at 2.63 Å and all at 4.76 Å (0.6 μB on Co)", "energy_meV_per_magnetic_atom": -0.3}, {"order": "parallel spins (0.6 μB on Co)", "energy_meV_per_magnetic_atom": 0}]}, "structure": {"cell": {"a": 4.021, "b": 12.888, "c": 3.121}, "sites": [["Hf", "4i", 0, 0.144, 0], ["Co", "4j", 0, 0.3147, 0.5], ["Al", "2c", 0.5, 0, 0.5]], "relaxed_in": "r²SCAN", "starting_structure": "a guess, made by putting other elements into a structure that a learned potential had relaxed, and scaling its cell"}, "ground_state": {"method": "r²SCAN", "program": "dft", "energy_above_hull_meV_per_atom": 153}, "notes_on_the_results": {"notes": ["By their coarse meshes of k-points, the list's energies can be several meV off.", "Another structure of this formula, one from Alexandria in space group Immm, lies 70 meV per atom below the crystal.", "Spins are opposed in all of the Co–Co pairs at 2.61 Å and in none at 3.12 Å. The spins form alternating (100) layers, 2.0 Å apart.", "This is the lowest state found from 13 collinear starts. The list's distances and energies, per Co, are from rougher runs with fewer k-points, on the structure relaxed from parallel spins. With the two compared states relaxed and with the full k-points, this state lies 28 meV per Co below parallel spins. The list leaves out further states, from +9.8 up."]}}